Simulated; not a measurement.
{"formula": "Ge5Te4Se", "space_group": "C2/m", "property": "Seebeck coefficient against doping and temperature", "of": {"carriers": "electrons"}, "method": {"name": "Boltzmann equation at a constant relaxation time, on r²SCAN's bands with spin–orbit coupling and without rVV10", "program": "The DFT code and BoltzTraP2 26.3.1", "known_error": "In our tests on six undoped semimetals at 300 K, it had the wrong sign in four, and missed the measured coefficients by 9 to 177 μV/K. In later tests with the DFT code on ScAs and WSi₂, whose bands overlap by over 1 eV, it had the right signs, and missed their small coefficients by up to 7 μV/K. In our tests on 18 doped crystals with gaps under 1 eV in r²SCAN, it missed 76 measured coefficients by 24 μV/K in the median, and nine in ten by under 100. Our checks add no k-points between the lines that a note describes, so a value can occasionally be off by several times what they show, above all where many bands cross near an edge, as in a supercell."}, "notes": ["The undoped values hang on the gap, and the coefficient above all on the assumption that electrons and holes have the same relaxation time.", "Each mass is that of one parabolic band with as many electrons and the same conductivity or Seebeck coefficient. Those are of the electrons alone, and count the undoped crystal's own among them.", "The values without an axis are for grains of all orientations side by side. In so low a symmetry the axes are the conductivity's principal ones, which are found anew at each doping and temperature.", "While one sign of carrier conducts, the coefficient depends on how the relaxation time changes with energy, and not on its length. The second set of values has scattering in proportion to the density of states, which in doped crystals missed measurements by more, nearly always falling short, and sometimes had the wrong sign.", "The highest power factor is sought among the dopings of 10¹⁷ to 10²¹ per cm³ that give the coefficient the carriers' own sign, and leave the Fermi level within 0.5 eV of the gap.", "Doping only moves the Fermi level in the static crystal's bands, which is crude at 10²¹ per cm³. Phonon drag and polarons are left out, and whether the crystal can be so doped or so heated isn't calculated.", "The remaining notes are on the crystal's structure and ground state.", "With spin–orbit coupling a gap in r²SCAN+rVV10 is usually too narrow, so it needn't be nearer the real one than the gap without."], "caution": "Some of these results are doubtful; see the notes after them.", "values": {"net_doping_per_cm3": [1e+18, 1e+19, 1e+20, 1e+21], "seebeck_coefficient_microvolt_per_K": {"300 K": [null, -240, -134, -63], "600 K": [51, null, -232, -117], "900 K": [37, 2, -213, -156]}, "seebeck_coefficient_with_scattering_by_density_of_states_microvolt_per_K": {"300 K": [null, null, null, -10], "600 K": [null, null, null, null], "900 K": [null, null, 68, null]}, "seebeck_coefficient_by_axis_microvolt_per_K": {"best conducting": {"300 K": [null, null, -130, -62], "600 K": [80, -60, -225, -117], "900 K": [55, 23, -194, -157]}, "second": {"300 K": [null, -247, -136, -63], "600 K": [null, null, -236, -116], "900 K": [null, null, -226, -154]}, "third": {"300 K": [null, null, null, null], "600 K": [null, null, null, null], "900 K": [null, null, null, null]}}, "conductivity_over_relaxation_time_1e18_per_ohm_m_s": {"300 K": [null, 2.6, 20, null], "600 K": [null, 4.4, 18, null], "900 K": [14, 13, null, null]}, "conductivity_over_relaxation_time_by_axis_1e18_per_ohm_m_s": {"best conducting": {"300 K": [0.78, null, 21, 160], "600 K": [5.6, 5.1, 19, 140], "900 K": [16, 15, 21, 130]}, "second": {"300 K": [null, 2.5, 20, 150], "600 K": [4.0, 4.1, 18, 140], "900 K": [13, 13, 19, 130]}, "third": {"300 K": [null, null, null, null], "600 K": [null, null, null, null], "900 K": [null, null, null, null]}}, "undoped_seebeck_coefficient_microvolt_per_K": {"300 K": null, "600 K": 67, "900 K": 41}, "undoped_seebeck_coefficient_with_scattering_by_density_of_states_microvolt_per_K": {"300 K": null, "600 K": null, "900 K": null}, "undoped_seebeck_coefficient_by_axis_microvolt_per_K": {"best conducting": {"300 K": null, "600 K": 94, "900 K": 58}, "second": {"300 K": null, "600 K": null, "900 K": null}, "third": {"300 K": null, "600 K": null, "900 K": null}}, "undoped_conductivity_over_relaxation_time_1e18_per_ohm_m_s": {"300 K": null, "600 K": null, "900 K": 14}, "undoped_conductivity_over_relaxation_time_by_axis_1e18_per_ohm_m_s": {"best conducting": {"300 K": 0.94, "600 K": 5.7, "900 K": 16}, "second": {"300 K": null, "600 K": 4.1, "900 K": 13}, "third": {"300 K": null, "600 K": null, "900 K": null}}, "undoped_carriers_of_each_sign_per_cm3": {"300 K": 5.2e+17, "600 K": 6.6e+18, "900 K": 3.1e+19}, "fermi_level_above_the_conduction_band_bottom_eV": {"300 K": [-0.02, 0.04, 0.13, 0.3], "600 K": [-0.07, -0.03, 0.09, 0.27], "900 K": [-0.08, -0.07, 0.02, 0.24]}, "conductivity_mass_in_electron_masses": {"300 K": [null, 0.11, 0.14, null], "600 K": [null, 0.15, 0.16, null], "900 K": [0.18, 0.18, null, null]}, "seebeck_mass_in_electron_masses": {"300 K": [null, 0.67, 1.1, 2.2], "600 K": [1.2, null, 1.5, 2.2], "900 K": [1.7, 1.7, 1.8, 2.2]}, "highest_power_factor_over_relaxation_time_1e10_W_per_m_K2_s": {"300 K": null, "600 K": null, "900 K": null}, "doping_at_that_power_factor_per_cm3": {"300 K": null, "600 K": null, "900 K": null}, "seebeck_coefficient_at_that_power_factor_microvolt_per_K": {"300 K": null, "600 K": null, "900 K": null}, "with_a_coefficient_of_at_least_100_microvolt_per_K": {"highest_power_factor_over_relaxation_time_1e10_W_per_m_K2_s": {"300 K": null}, "doping_at_that_power_factor_per_cm3": {"300 K": null}, "seebeck_coefficient_at_that_power_factor_microvolt_per_K": {"300 K": null}}, "gap_of_these_bands_eV": 0.01}, "structure": {"cell": {"a": 13.752, "b": 4.152, "c": 10.154, "beta": 119.47}, "sites": [["Ge", "2a", 0, 0, 0], ["Ge", "4i", 0.1961, 0, 0.7915], ["Ge", "4i", 0.4053, 0, 0.5943], ["Te", "4i", 0.1962, 0, 0.3038], ["Te", "4i", 0.3963, 0, 0.0964], ["Se", "2c", 0, 0, 0.5]], "relaxed_in": "r²SCAN+rVV10", "starting_structure": "a calculated one from the Alexandria database"}, "ground_state": {"method": "r²SCAN+rVV10", "program": "dft", "energy_above_hull_meV_per_atom": 61, "magnetic_order": "none"}, "notes_on_the_results": {"notes": ["The undoped crystal's own electrons and holes change the coefficient by 10 μV/K or more up to 10¹⁸ per cm³ at 300 K, up to 10¹⁹ at 600 K and up to 10²⁰ at 900 K, and the second set's often at heavier doping and lower temperature too. Those values, of which some even have their sign reversed, hang on the gap, and on giving electrons and holes the same relaxation time. r²SCAN usually makes a gap too narrow. HSE06 gives these bands a gap of 0.27 eV.", "The bands have a gap of 0.01 eV, against a gap of 0.13 eV without spin–orbit coupling. A narrow gap or an overlap can change much with the method, and these results with it.", "Within 0.3 eV of their bottom, the conduction bands have minima at the zone-boundary point k = (1, 0, −0.5) (one valley), at the zone-boundary point k = (0, 0, 0.5) (one valley, 0.01 eV higher), at the zone-boundary point k = (0.5, 0.5, −0.5) (2 valleys, 0.01 eV higher), at the zone-boundary point k = (1, 0, −0.5) (one valley, 0.15 eV higher) and further off at other points. Here k is in the reciprocal axes of the conventional cell. Valleys with a barrier of under 15 meV between them count as one. Where two bands cross, the interpolation can make the crossing look like a valley.", "The sums count the calculated bands' states within 1.2 eV of the band edges, with BoltzTraP2's limit on the Fermi function's argument (fd._FD_XMAX) set to 60. For the second set, our script finds the mean squared velocity at each energy in bins of 0.005 meV, on up to eight randomly shifted k-meshes.", "BoltzTraP2 interpolated the bands from 3,134 k-points that symmetry leaves distinct, and misses further points near the edges by about 7 meV. The crystal's lattice planes lie up to 8.8 Å apart, so each k-point near a band edge was put on a line of 12 across the zone, at right angles to those planes. As a check, the sums were repeated with lines of half as many, and with a Fourier series that is smoother from one line to the next, and on a coarser mesh of the interpolated bands, each time with other random shifts. That changes the given tables of Seebeck coefficients and conductivities by 5% or less, with a coefficient's size taken as at least 86 μV/K and at most 500. Any that it changes by over 5%, or doesn't give, is null, as is an axis's coefficient wherever its conductivity is. So is any mass or power factor that rests on one, or itself changes by over 10%, or whose best doping isn't settled.", "The remaining notes are on the crystal's structure and ground state.", "In r²SCAN+rVV10, a gap as narrow as this crystal's is often half the real one, or less."]}, "run_times": {"this_property": ["r²SCAN single point, 2 runs (10 atoms): 10 s (48 k-points) and 17 s (144 k-points) on 4 vCPUs (AMD EPYC).", "r²SCAN single point with band energies (10 atoms, 108 k-points, bands at 157 k-points): 16 s on 16 vCPUs (AMD EPYC).", "r²SCAN single point with band energies, 2 runs (10 atoms, 108 k-points): 16 s (bands at 15 k-points) and 22 s (bands at 47 k-points) on 4 vCPUs (AMD EPYC).", "r²SCAN+SOC single point with band energies, 6 runs (10 atoms, 108 k-points): from 32 s to 82 s (both of those: bands at 131 k-points) on 16 vCPUs, summing to 5.2 min.", "r²SCAN+SOC single point with band energies, 10 runs (10 atoms, 108 k-points): from 80 s to 3.1 min (both of those: bands at 238 k-points) on 16 vCPUs (Intel Xeon), summing to 23 min.", "BoltzTraP2, band interpolation and Boltzmann transport, 3 runs (10 atoms, 10 bands): from 2.1 min (2,317 irreducible k-points) to 3.7 min (3,134 irreducible k-points) on 16 vCPUs, summing to 8.4 min.", "BoltzTraP2, band interpolation and Boltzmann transport (10 atoms, 10 bands, 3,134 irreducible k-points): 80 s on 4 vCPUs (AMD EPYC).", "BoltzTraP2, band interpolation and search for valleys (10 atoms, 10 bands, 759 irreducible k-points): 21 s on 4 vCPUs (AMD EPYC).", "Together these used 10 vCPU-hours."]}}